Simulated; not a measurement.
{"formula": "TlCuZrSe3", "space_group": "Cmcm", "property": "phonon spectrum", "method": {"name": "harmonic phonons by finite displacements in r²SCAN", "program": "The DFT code for the forces and phonopy 4.13 for the interpolation, with our own scripts for the force constants and sums", "known_error": "In our tests of r²SCAN on insulators without moments, the highest optical frequency at Γ, without any longitudinal shift, was typically 1.3% from the measured one (91 crystals) and the entropy at 298 K 1.2% (62), with nine in ten within about 6 and 4%, but one soft polar mode was 30% too low."}, "notes": ["The force constants are from frozen waves at 6 distinct wavevectors, on a superlattice that is at least 7 Å across.", "The LO–TO splitting is from Born charges and ε∞ found by perturbation theory with r²SCAN.", "The optical frequencies at Γ are without the shift of the longitudinal modes.", "On a superlattice under 10 Å across the displacements may be off by 5% or more, since it has few of the long waves on which they rest.", "The sums over the modes are given whether or not the crystal survives to each temperature, and leave out anharmonicity and thermal expansion.", "An instability between the calculated wavevectors could be missed, as could a weak one to a uniform strain.", "The Debye temperature is that of a Debye spectrum with the same mean frequency, and can lie far from the usual one, which rests on the sound waves.", "The dispersion's lines are in the reciprocal axes of the conventional cell, and run from Γ up to the wave that doubles the primitive cell. A point with * is interpolated, which is least sure for the lowest branches, and can make a real mode imaginary. At ζ = 0 the longitudinal modes have their shift for that direction. On a superlattice under 10 Å across, a low mode with * can be off by half or more, as one was in our test of HfVGe.", "Wavevectors q are in the reciprocal axes of the conventional cell. After ≡ comes the shortest equivalent one.", "The vibrations are calculated without spin–orbit coupling, which can shift them with such heavy atoms.", "The remaining notes are on the crystal's structure and ground state.", "r²SCAN puts Cu's and Ag's filled d levels too high, so such a compound's gap is typically 0.6 to 1.1 eV too narrow, and can close."], "values": {"has_imaginary_modes": false, "highest_frequency_cm-1": 245, "optical_frequencies_at_gamma_cm-1": [28, 30, 38, 41, 41, 52, 52, 54, 59, 65, 67, 68, 87, 92, 93, 97, 134, 134, 149, 152, 152, 164, 170, 171, 173, 180, 191, 193, 194, 208, 209, 220, 226], "highest_longitudinal_frequency_at_gamma_cm-1": 245, "frequencies_at_zone_boundary_cm-1": {"q = (1, 0, 0) ≡ (0, 1, 0)": [11, 27, 29, 31, 32, 34, 35, 49, 54, 54, 55, 60, 65, 71, 73, 86, 93, 93, 97, 133, 134, 149, 152, 153, 166, 170, 172, 172, 180, 191, 193, 194, 201, 208, 220, 245], "q = (0, 0, 1/2)": [20, 20, 26, 26, 37, 37, 44, 44, 52, 52, 61, 61, 76, 76, 85, 85, 96, 96, 117, 117, 134, 134, 158, 158, 172, 172, 176, 176, 187, 187, 202, 202, 219, 219, 227, 227], "q = (1/2, 1/2, 0)": [24, 26, 35, 36, 46, 50, 53, 68, 69, 70, 74, 74, 79, 80, 92, 125, 126, 140, 142, 142, 143, 152, 161, 163, 163, 173, 178, 181, 183, 185, 189, 191, 200, 200, 214, 216], "q = (1/2, 1/2, 1/2)": [25, 25, 36, 36, 49, 49, 70, 70, 72, 72, 76, 76, 84, 84, 115, 115, 126, 126, 143, 143, 148, 148, 157, 157, 175, 175, 175, 175, 188, 188, 194, 194, 196, 196, 216, 216], "q = (1, 0, 1/2) ≡ (0, 1, 1/2)": [27, 27, 30, 30, 36, 36, 46, 46, 51, 51, 62, 62, 74, 74, 87, 87, 95, 95, 117, 117, 134, 134, 157, 157, 171, 171, 176, 176, 186, 186, 193, 193, 213, 213, 233, 233]}, "dispersion_cm-1": {"(ζ, 0, 0)": {"ζ = 0": [0, 0, 0, 28, 30, 38, 41, 41, 52, 52, 54, 61, 65, 67, 68, 87, 92, 93, 134, 134, 149, 152, 152, 164, 168, 170, 171, 180, 191, 193, 194, 206, 208, 209, 220, 226], "ζ = 1/2*": [24, 26, 35, 36, 48, 50, 51, 68, 69, 71, 74, 75, 79, 80, 92, 125, 126, 140, 142, 143, 143, 152, 161, 163, 163, 173, 178, 182, 182, 186, 189, 191, 200, 200, 214, 216], "ζ = 1": [11, 27, 29, 31, 32, 34, 35, 49, 54, 54, 55, 60, 65, 71, 73, 86, 93, 93, 97, 133, 134, 149, 152, 153, 166, 170, 172, 172, 180, 191, 193, 194, 201, 208, 220, 245]}, "(0, ζ, 0)": {"ζ = 0": [0, 0, 0, 28, 30, 38, 41, 41, 52, 54, 59, 65, 67, 68, 77, 87, 93, 93, 97, 134, 134, 149, 152, 153, 164, 171, 171, 173, 180, 191, 193, 194, 208, 209, 220, 245], "ζ = 1/2*": [11, 19, 28, 29, 29, 35, 37, 38, 53, 55, 59, 63, 65, 70, 75, 87, 93, 93, 97, 134, 134, 149, 152, 153, 165, 170, 171, 173, 180, 191, 193, 194, 205, 208, 220, 245], "ζ = 1": [11, 27, 29, 31, 32, 34, 35, 49, 54, 54, 55, 60, 65, 71, 73, 86, 93, 93, 97, 133, 134, 149, 152, 153, 166, 170, 172, 172, 180, 191, 193, 194, 201, 208, 220, 245]}, "(0, 0, ζ)": {"ζ = 0": [0, 0, 0, 29, 30, 38, 41, 41, 52, 52, 59, 65, 67, 68, 87, 92, 93, 97, 98, 134, 134, 152, 152, 164, 170, 171, 173, 180, 190, 193, 194, 208, 209, 210, 226, 231], "ζ = 1/4*": [10, 16, 22, 29, 35, 39, 39, 48, 50, 52, 59, 60, 64, 77, 85, 90, 94, 96, 102, 134, 134, 140, 155, 162, 171, 172, 172, 179, 187, 190, 199, 204, 213, 217, 225, 230], "ζ = 1/2": [20, 20, 26, 26, 37, 37, 44, 44, 52, 52, 61, 61, 76, 76, 85, 85, 96, 96, 117, 117, 134, 134, 158, 158, 172, 172, 176, 176, 187, 187, 202, 202, 219, 219, 227, 227]}}, "density_of_states": {"bin_width_cm-1": 20, "percent_of_modes": [0, 13, 8, 14, 8, 3, 9, 9, 14, 11, 9, 1, 0]}, "mean_frequency_cm-1": 121, "mean_frequency_by_element_cm-1": {"Tl": 38, "Cu": 124, "Zr": 133, "Se": 143}, "debye_temperature_of_the_mean_frequency_K": 232, "widest_gap_cm-1": 0, "zero_point_energy_meV_per_atom": 22.5, "vibrational_free_energy_meV_per_atom": {"50 K": 21, "100 K": 14, "200 K": -14, "298 K": -54, "600 K": -219, "1000 K": -498}, "vibrational_entropy_J_per_K_mol_atoms": {"50 K": 8.4, "100 K": 19.0, "200 K": 33.9, "298 K": 43.3, "600 K": 60.4, "1000 K": 73.1}, "isochoric_heat_capacity_J_per_K_mol_atoms": {"50 K": 11.4, "100 K": 19.0, "200 K": 23.1, "298 K": 24.1, "600 K": 24.7, "1000 K": 24.9}, "isochoric_specific_heat_at_298_K_J_per_g_K": 0.242, "mean_on_site_force_constant_N_per_m": {"Tl": 20, "Cu": 70, "Zr": 114, "Se": 107}, "rms_displacement_along_one_axis_at_298_K_Å": {"Tl": 0.178, "Cu": 0.127, "Zr": 0.107, "Se": 0.099}, "rms_displacement_along_one_axis_at_0_K_Å": {"Tl": 0.049, "Cu": 0.053, "Zr": 0.043, "Se": 0.043}, "rms_displacement_by_axis_at_298_K_Å": {"Tl": {"a": 0.15, "b": 0.164, "c": 0.215}, "Cu": {"a": 0.132, "b": 0.133, "c": 0.115}, "Zr": {"a": 0.091, "b": 0.112, "c": 0.117}, "Se": {"a": 0.094, "b": 0.105, "c": 0.099}}}, "structure": {"cell": {"a": 3.872, "b": 14.686, "c": 10.185}, "sites": [["Tl", "4c", 0, 0.2509, 0.25], ["Cu", "4c", 0, 0.5356, 0.25], ["Zr", "4a", 0, 0, 0], ["Se", "4c", 0, 0.9341, 0.25], ["Se", "8f", 0, 0.3749, 0.552]], "relaxed_in": "r²SCAN", "starting_structure": "a calculated one from the Materials Project"}, "ground_state": {"method": "r²SCAN", "program": "dft", "energy_above_hull_meV_per_atom": 0, "magnetic_order": "none"}, "notes_on_the_results": {"notes": ["The zone's boundary is listed only where a wave doubles the cell. The softest mode there has 37% of its kinetic energy on Zr, 30% on Tl and 29% on Se, and moves the atoms mostly along c. Zr moves furthest.", "The spectrum has no gap wider than 6 cm⁻¹."]}, "run_times": {"this_property": ["r²SCAN single point (12 atoms, 192 k-points): 36 s on 4 vCPUs (AMD EPYC).", "r²SCAN single point, 54 runs: from 21 s (12 atoms, 192 k-points) to 73 s (24 atoms, 96 k-points) on 16 vCPUs, summing to 43 min.", "r²SCAN DFPT permittivity and Born charges with their ground state (12 atoms, 144 k-points, 972-point k-mesh for the density and further k-points of its own for the field's response): 1.9 min on 16 vCPUs (AMD EPYC).", "phonopy, phonon spectrum and thermal properties from given force constants (12 atoms): 3 s on 4 vCPUs (AMD EPYC).", "phonopy, phonon density of states from given force constants (12 atoms): 3 s on 4 vCPUs (AMD EPYC).", "phonopy, phonon dispersion from given force constants (12 atoms): 2 s on 4 vCPUs (AMD EPYC).", "Together these used 12 vCPU-hours."]}}